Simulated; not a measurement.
{"property": "how strain changes a hop's barrier", "host": "fcc Rh", "formula": "Rh", "defect": "Ti on a site of Rh paired with a vacancy of Rh", "symbol": "Ti_Rh–v_Rh", "method": "Plane-wave PAW DFT, in a supercell of 108 sites with 4×4×4 k-points, Methfessel–Paxton smearing of 0.2 eV and the defect's own symmetry, at 0 K and without vibrations, dispersion or spin–orbit coupling. The starts are the lowest form and the highest saddle of the lowest path for long-range travel that a search with elastic bands had found in r²SCAN, without strain and with an older build. That path keeps the vacancy within 3.9 Å of the guest. PBEsol relaxed the atoms to 0.005 eV/Å without strain, and to 0.01 at each strain of the series. The saddle, to twice those forces, came from a minimum-mode search on 2×2×2 k-points that tested its curvature and order once but not its ends, and was mostly followed by relaxations across that mode and our own Newton steps along it. r²SCAN and RPBE each moved the atoms again, without strain. Each method has its own lattice and elastic constants, and its cutoff's middle is 390 eV in PBEsol, 450 eV in r²SCAN and 390 eV in RPBE. Each relaxed cell was searched for lower electronic states of that symmetry. A strained one starts from the unstrained structure and magnetic order, so another form may come lower under strain. Dipoles come from the stress less the perfect supercell's, averaged over the defect's own symmetry.", "known_error": "This kind missed its check against measurements. The main methods missed five measured migration volumes, all small and four of them in metals, by 93% of their mean size on average, and one in its sign. PBEsol came within 15% on average of ten activation volumes of diffusion in Cu, Ag, Au and Al, but those are mostly the vacancy's formation. Five interstitials' anisotropies at rest in bcc metals came within 4% on average, though four were measured only as one range. No compound or saddle's anisotropy was checked. The k-mesh suits the barrier and the migration volume, in which its error mostly cancels, but is coarse for each state's own relaxation volume and dipole. ", "definitions": "Strain and stress are positive in tension. The conventional cell's a lies along x and its b in the plane of x and y, and tensors are listed as xx, yy, zz, yz, xz and xy. The elastic dipole is minus the formation energy's slope in the strain, with the atoms' chemical potentials fixed. The relaxation volume is that energy's slope in the pressure, where 1 Å³ is 6.24 meV/GPa. It's the crystal's change of volume at a fixed number of sites. An atom's listed neighbours are only its nearest, and may leave out bonds that are over about a tenth longer. So these volumes and the series leave out the new site that a vacancy's atom may take elsewhere, which its formation volume and enthalpy would include. The barrier is the saddle's energy over the lowest form's, which needn't lie beside it, and leaves out the defect's formation. The migration dipole is the saddle's less the mean over the lowest form's orientations, and a positive migration volume means that pressure raises the barrier. Under biaxial strain the crystal is a film on the named plane with a free face, and under uniaxial stress a bar along the named direction with free sides, both by linear elasticity. Slopes are for the printed orientation under each equivalent plane or direction. The series takes at each sign the one that lowers the energy most, as if the defect could turn, and does so for the form and the saddle separately, so it gives the easiest copy of this hop, which needn't be enough for long-range travel. The barrier's slopes hold only while a strain splits the lowest form's orientations by less than kT.", "notes": ["Another form lay within 0.15 eV of the lowest, and could fall below it under strain."], "host_crystal": {"space_group": "Fm-3m", "a_b_c_Å": {"PBEsol": [3.78, 3.78, 3.78], "r²SCAN": [3.8, 3.8, 3.8], "RPBE": [3.853, 3.853, 3.853]}, "volume_per_atom_Å3": {"PBEsol": 13.5, "r²SCAN": 13.72, "RPBE": 14.3}, "bulk_modulus_GPa": {"PBEsol": 296, "r²SCAN": 282, "RPBE": 239}, "elastic_constants_in_PBEsol_GPa": {"C11": 473, "C12": 208, "C44": 214}}, "lowest_form": {"structure_in_PBEsol": {"point_group_within_0.04_Å": "mm2", "in_words": "One Ti has 11 Rh at 2.61 to 2.75 Å, and lies on a site of Rh, which in the perfect crystal has 12 neighbours at a mean 2.67 Å. A site of Rh, which in the perfect crystal has 12 neighbours at a mean 2.67 Å, is empty, with 1 Ti at 2.57 Å and 11 Rh at 2.62 to 2.64 Å from its middle.", "nearest_atoms_Å": ["Ti -0.91 -0.91 0.00", "Rh 0.90 -0.95 1.87", "Rh -0.95 0.90 1.87", "Rh 0.90 -0.95 -1.87", "Rh -0.95 0.90 -1.87", "Rh -0.95 2.76 0.00", "Rh 2.76 -0.95 0.00", "Rh 0.91 2.77 1.87", "Rh 2.78 2.78 0.00", "Rh 2.77 0.91 1.87", "Rh 0.91 2.77 -1.87", "Rh 2.77 0.91 -1.87", "Rh -2.85 0.91 0.00", "Rh 0.91 -2.85 0.00", "Rh -2.86 -0.98 1.88", "Rh -0.98 -2.86 1.88", "Rh -2.86 -0.98 -1.88", "Rh -0.98 -2.86 -1.88", "Rh -2.85 -2.85 0.00"]}, "Bader_charges_and_volumes_in_PBEsol": "Ti +1.43 e and 9.3 Å³", "elastic_dipole_eV": {"PBEsol": [-7.1, -7.1, -6.2, 0.0, 0.0, -0.7], "r²SCAN": [-6.9, -6.9, -6.1, 0.0, 0.0, -0.8], "RPBE": [-5.7, -5.7, -5.0, 0.0, 0.0, -0.6]}, "relaxation_volume_Å3": {"PBEsol": -3.7, "r²SCAN": -3.7, "RPBE": -3.7}}, "saddle": {"structure_in_PBEsol": {"point_group_within_0.04_Å": "m", "in_words": "One Ti has 1 Rh at 2.34 Å and 9 Rh at 2.56 to 2.71 Å, and lies 0.15 Å from a site of Rh, which in the perfect crystal has 12 neighbours at a mean 2.67 Å. One Rh lies between the sites, with 1 Ti at 2.34 Å and 3 Rh at 2.45 to 2.54 Å. A site of Rh, which in the perfect crystal has 12 neighbours at a mean 2.67 Å, is empty, with 10 Rh at 2.59 to 2.81 Å and 1 Ti at 2.80 Å from its middle. A second has the same distances.", "nearest_atoms_Å": ["Ti -0.72 -1.50 -0.72", "Rh 0.20 0.44 0.20", "Rh 1.26 -1.49 1.26", "Rh -0.72 2.55 -0.72", "Rh 1.23 2.52 1.23", "Rh -2.59 -3.26 -0.69", "Rh -0.69 -3.26 -2.59", "Rh -2.50 0.54 -0.64", "Rh 1.16 0.53 3.02", "Rh 3.02 0.53 1.16", "Rh -0.64 0.54 -2.50", "Rh 1.22 -3.25 -0.70", "Rh -0.70 -3.25 1.22", "Rh -2.57 -1.36 -2.57", "Rh -2.55 -1.34 1.21", "Rh -2.55 0.53 3.07", "Rh 1.21 -1.34 -2.55", "Rh 3.07 0.53 -2.55", "Rh -0.69 -1.34 3.07", "Rh 3.07 -1.34 -0.69"]}, "Bader_charges_and_volumes_in_PBEsol": "Ti +1.39 e and 8.7 Å³; Rh -0.12 e and 16.8 Å³", "elastic_dipole_eV": {"PBEsol": [-6.0, 5.1, -6.0, -1.7, -0.1, -1.7], "r²SCAN": [-5.4, 4.8, -5.4, -1.7, -0.3, -1.7], "RPBE": [-4.5, 5.1, -4.5, -1.4, -0.2, -1.4]}, "relaxation_volume_Å3": {"PBEsol": -1.3, "r²SCAN": -1.1, "RPBE": -0.9}}, "hop": {"largest_moves_between_its_ends": "Rh by (1.9, 0.0, -1.9) Å", "barrier_eV": {"PBEsol": 1.95, "r²SCAN": 1.82, "RPBE": 1.68}, "migration_dipole_eV": {"PBEsol": [0.8, 11.9, 0.8, -1.7, -0.1, -1.7], "r²SCAN": [1.2, 11.5, 1.2, -1.7, -0.3, -1.7], "RPBE": [1.0, 10.6, 1.0, -1.4, -0.2, -1.4]}, "migration_volume_Å3": {"PBEsol": 2.4, "r²SCAN": 2.6, "RPBE": 2.8}, "slopes_of_the_barrier": {"meV_per_%_of_biaxial_strain": {"(1 1 1)": {"PBEsol": -101, "r²SCAN": -104, "RPBE": -93}, "(1 -1 -1), (1 1 -1)": {"PBEsol": -64, "r²SCAN": -64, "RPBE": -61}, "(1 -1 1)": {"PBEsol": -33, "r²SCAN": -36, "RPBE": -36}}, "meV_per_%_of_strain_under_uniaxial_stress": {"[1 0 0], [0 0 1]": {"PBEsol": 31, "r²SCAN": 27, "RPBE": 25}, "[0 1 0]": {"PBEsol": -114, "r²SCAN": -107, "RPBE": -100}}}, "classical_rates_with_an_assumed_prefactor_of_1e13_per_s": {"at_400_°C": {"log10_of_hops_per_s": {"PBEsol": -1.6, "r²SCAN": -0.6, "RPBE": 0.4}, "factor_at_1_GPa_of_pressure": {"PBEsol": 0.77, "r²SCAN": 0.75, "RPBE": 0.74}, "range_of_the_methods_in_decades": 2.0}}}, "agreement_of_the_methods": "Each of the defect's volumes and slopes has 3 methods. Of the 8 that aren't close to zero, they agree on every sign, and their range is a median 11% of the largest size.", "series_in_PBEsol": {"hydrostatic_pressure": {"volume_change_%": [-1.5, 0.0, 1.5], "pressure_GPa": [4.63, 0.0, -4.26], "lowest_form": {"mean_distance_from_Ti_to_its_11_nearest_Rh_Å": [2.651, 2.665, 2.679], "mean_distance_from_an_empty_site_of_Rh_to_its_neighbours_Å": [2.615, 2.632, 2.649]}, "saddle": {"mean_distance_from_Ti_to_its_5_nearest_Rh_Å": [2.525, 2.536, 2.548], "mean_distance_from_an_empty_site_of_Rh_to_its_neighbours_less_any_that_has_left_its_site_Å": [2.67, 2.686, 2.702]}, "barrier_eV": [2.015, 1.948, 1.881]}, "biaxial_strain_on_(1 1 1)_unless_another_is_named": {"strain_%": [-2.0, -1.0, 0.0, 1.0, 2.0], "stress_GPa": [-14.8, -6.96, 0.0, 6.14, 11.53], "volume_change_per_unit_strain": 1.47, "lowest_form": {"plane": ["(1 -1 -1)", "(1 -1 -1)", null, "(1 1 1)", "(1 1 1)"], "mean_distance_from_Ti_to_its_11_nearest_Rh_Å": [2.641, 2.653, 2.665, 2.681, 2.696], "mean_distance_from_an_empty_site_of_Rh_to_its_neighbours_Å": [2.599, 2.615, 2.632, 2.649, 2.665]}, "saddle": {"plane": ["(1 -1 1)", "(1 -1 1)", null, "(1 1 1)", "(1 1 1)"], "mean_distance_from_Ti_to_its_5_nearest_Rh_Å": [2.503, 2.52, 2.536, 2.544, 2.552], "mean_distance_from_an_empty_site_of_Rh_to_its_neighbours_less_any_that_has_left_its_site_Å": [2.658, 2.672, 2.686, 2.701, 2.716]}, "barrier_eV": [1.996, 1.98, 1.948, 1.849, 1.742]}, "uniaxial_stress_along_[1 0 0]_unless_another_is_named": {"strain_%": [-1.0, 0.0, 1.0], "stress_GPa": [-3.49, 0.0, 3.43], "volume_change_per_unit_strain": 0.39, "lowest_form": {"direction": ["[1 0 0]", null, "[0 0 1]"], "mean_distance_from_Ti_to_its_11_nearest_Rh_Å": [2.663, 2.665, 2.672], "mean_distance_from_an_empty_site_of_Rh_to_its_neighbours_Å": [2.628, 2.632, 2.637]}, "saddle": {"direction": ["[1 0 0]", null, "[0 1 0]"], "mean_distance_from_Ti_to_its_5_nearest_Rh_Å": [2.539, 2.536, 2.55], "mean_distance_from_an_empty_site_of_Rh_to_its_neighbours_less_any_that_has_left_its_site_Å": [2.682, 2.686, 2.69]}, "barrier_eV": [1.916, 1.948, 1.842]}}, "run_times": ["PBEsol relaxation and search for lower states of the perfect supercell, in the DFT code (108 atoms): 56 s on 32 vCPUs (AMD EPYC).", "PBEsol relaxation and search for lower states, in the DFT code (107 atoms): 291 s on 32 vCPUs (AMD EPYC).", "PBEsol relaxations and searches for lower states under strain of the perfect supercell, in the DFT code, 7 runs (108 atoms): 118 to 452 s each on 32 vCPUs (AMD EPYC).", "PBEsol relaxations and searches for lower states under strain, in the DFT code, 3 runs (107 atoms): 1,392 to 3,040 s each on 32 vCPUs (Intel Xeon).", "PBEsol saddle search, in the DFT code (107 atoms): 785 s on 32 vCPUs (AMD EPYC).", "PBEsol saddle search and search for lower states, in the DFT code (107 atoms): 1,332 s on 32 vCPUs (Intel Xeon).", "PBEsol saddle searches and searches for lower states under strain, in the DFT code, 3 runs (107 atoms): 1,263 to 2,555 s each on 32 vCPUs (Intel Xeon).", "r²SCAN relaxation and search for lower states of the perfect supercell, in the DFT code (108 atoms): 114 s on 32 vCPUs (AMD EPYC).", "r²SCAN relaxation and search for lower states, in the DFT code (107 atoms): 648 s on 32 vCPUs (Intel Xeon).", "r²SCAN saddle search and search for lower states, in the DFT code (107 atoms): 1,688 s on 32 vCPUs (Intel Xeon).", "RPBE relaxation and search for lower states of the perfect supercell, in the DFT code (108 atoms): 70 s on 32 vCPUs (AMD EPYC).", "RPBE relaxation and search for lower states, in the DFT code (107 atoms): 457 s on 32 vCPUs (AMD EPYC).", "RPBE saddle search and search for lower states, in the DFT code (107 atoms): 852 s on 32 vCPUs (AMD EPYC)."]}